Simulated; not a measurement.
{"formula": "Ca2SiO4", "space_group": "P2_1/c", "property": "phonon spectrum", "method": {"name": "harmonic phonons by finite displacements in r²SCAN", "program": "The DFT code for the forces and phonopy 4.13 for the interpolation, with our own scripts for the force constants and sums", "known_error": "In our tests of r²SCAN on insulators without moments, the highest optical frequency at Γ, without any longitudinal shift, was typically 1.3% from the measured one (91 crystals) and the entropy at 298 K 1.2% (62), with nine in ten within about 6 and 4%, but one soft polar mode was 30% too low."}, "notes": ["The force constants are from frozen waves at 8 distinct wavevectors, on a superlattice that is at least 11 Å across.", "The LO–TO splitting is from Born charges and ε∞ found by perturbation theory with r²SCAN.", "The optical frequencies at Γ are without the shift of the longitudinal modes.", "The sums over the modes are given whether or not the crystal survives to each temperature, and leave out anharmonicity and thermal expansion.", "An instability between the calculated wavevectors could be missed, as could a weak one to a uniform strain.", "The Debye temperature is that of a Debye spectrum with the same mean frequency, and can lie far from the usual one, which rests on the sound waves.", "The dispersion's lines are in the reciprocal axes of the conventional cell, and run from Γ up to the wave that doubles the primitive cell. A point with * is interpolated, which is least sure for the lowest branches, and can make a real mode imaginary. At ζ = 0 the longitudinal modes have their shift for that direction.", "Wavevectors q are in the reciprocal axes of the conventional cell.", "The remaining notes are on the crystal's structure and ground state.", "A real form can lie above another if it is made at high pressure or temperature. DFT can also misrank two forms, as r²SCAN puts rutile above anatase, and hcp Co above bcc.", "The gap in r²SCAN is typically 20 to 30% too narrow, by our tests."], "structure": {"cell": {"a": 5.505, "b": 6.738, "c": 10.387, "beta": 117.03}, "sites": [["Ca", "4e", 0.017, 0.0023, 0.2985], ["Ca", "4e", 0.2952, 0.6562, 0.5688], ["Si", "4e", 0.3494, 0.2184, 0.5817], ["O", "4e", 0.1499, 0.1679, 0.1375], ["O", "4e", 0.2752, 0.1704, 0.9271], ["O", "4e", 0.2755, 0.5138, 0.0583], ["O", "4e", 0.3287, 0.7501, 0.3066]], "relaxed_in": "r²SCAN", "starting_structure": "a measured one from the Crystallography Open Database"}, "values": {"has_imaginary_modes": false, "highest_frequency_cm-1": 1059, "optical_frequencies_at_gamma_cm-1": [101, 103, 113, 114, 124, 141, 147, 149, 156, 157, 163, 167, 171, 172, 172, 185, 187, 195, 196, 201, 203, 210, 218, 220, 227, 228, 234, 243, 247, 249, 259, 260, 262, 262, 267, 271, 275, 280, 283, 286, 293, 295, 304, 312, 317, 365, 373, 379, 392, 410, 422, 422, 435, 491, 494, 509, 510, 514, 518, 532, 532, 533, 538, 549, 559, 842, 844, 845, 854, 855, 862, 872, 880, 899, 900, 916, 951, 975, 975, 992, 992], "highest_longitudinal_frequency_at_gamma_cm-1": 1059, "frequencies_at_zone_boundary_cm-1": {"q = (0, 0, 1/2)": [58, 58, 68, 68, 121, 121, 143, 143, 147, 147, 152, 152, 158, 158, 169, 169, 172, 172, 179, 179, 191, 191, 199, 199, 209, 209, 216, 216, 235, 235, 241, 241, 254, 254, 257, 257, 265, 265, 280, 280, 287, 287, 300, 300, 307, 307, 347, 347, 376, 376, 388, 388, 414, 414, 428, 428, 496, 496, 514, 514, 524, 524, 526, 526, 536, 536, 559, 559, 842, 842, 851, 851, 863, 863, 880, 880, 906, 906, 956, 956, 976, 976, 996, 996], "q = (1/2, 0, 0)": [73, 94, 95, 103, 116, 116, 124, 135, 135, 136, 145, 151, 155, 155, 168, 168, 169, 182, 183, 184, 184, 191, 194, 201, 208, 215, 233, 234, 239, 245, 251, 261, 262, 263, 264, 268, 272, 277, 278, 281, 282, 284, 295, 298, 303, 313, 315, 321, 359, 370, 374, 375, 390, 398, 444, 450, 479, 504, 512, 521, 527, 528, 530, 537, 551, 552, 552, 557, 841, 843, 845, 847, 848, 873, 878, 887, 913, 916, 951, 963, 971, 979, 980, 1016], "q = (1/2, 0, 1/2)": [88, 88, 96, 96, 111, 111, 131, 131, 138, 138, 149, 149, 155, 155, 170, 170, 175, 175, 184, 184, 199, 199, 202, 202, 220, 220, 229, 229, 235, 235, 246, 246, 261, 261, 266, 266, 268, 268, 278, 278, 291, 291, 294, 294, 305, 305, 319, 319, 362, 362, 377, 377, 397, 397, 446, 446, 494, 494, 517, 517, 526, 526, 542, 542, 545, 545, 551, 551, 844, 844, 845, 845, 863, 863, 881, 881, 913, 913, 960, 960, 971, 971, 1000, 1000], "q = (0, 1/2, 0)": [89, 89, 97, 97, 104, 104, 136, 136, 152, 152, 157, 157, 159, 159, 165, 165, 184, 184, 190, 190, 201, 201, 211, 211, 223, 223, 227, 227, 239, 239, 254, 254, 256, 256, 263, 263, 268, 268, 277, 277, 284, 284, 298, 298, 303, 303, 328, 328, 372, 372, 393, 393, 407, 407, 436, 436, 491, 491, 505, 505, 516, 516, 526, 526, 532, 532, 547, 547, 845, 845, 854, 854, 856, 856, 880, 880, 900, 900, 923, 923, 989, 989, 1038, 1038], "q = (1/2, 1/2, 0)": [97, 97, 115, 115, 124, 124, 139, 139, 145, 145, 154, 154, 161, 161, 167, 167, 184, 184, 191, 191, 199, 199, 212, 212, 215, 215, 228, 228, 246, 246, 254, 254, 260, 260, 267, 267, 272, 272, 280, 280, 288, 288, 298, 298, 301, 301, 315, 315, 369, 369, 380, 380, 409, 409, 444, 444, 493, 493, 508, 508, 512, 512, 522, 522, 538, 538, 550, 550, 842, 842, 848, 848, 856, 856, 881, 881, 920, 920, 942, 942, 990, 990, 1008, 1008], "q = (0, 1/2, 1/2)": [102, 102, 109, 109, 122, 122, 127, 127, 146, 146, 154, 154, 164, 164, 172, 172, 184, 184, 190, 190, 191, 191, 201, 201, 210, 210, 235, 235, 246, 246, 250, 250, 255, 255, 261, 261, 266, 266, 270, 270, 283, 283, 296, 296, 318, 318, 319, 319, 379, 379, 391, 391, 421, 421, 422, 422, 493, 493, 505, 505, 515, 515, 524, 524, 538, 538, 543, 543, 844, 844, 852, 852, 863, 863, 879, 879, 909, 909, 916, 916, 992, 992, 1030, 1030], "q = (1/2, 1/2, 1/2)": [113, 113, 113, 113, 126, 126, 127, 127, 143, 143, 158, 158, 161, 161, 168, 168, 187, 187, 194, 194, 204, 204, 209, 209, 222, 222, 229, 229, 240, 240, 245, 245, 257, 257, 258, 258, 264, 264, 284, 284, 287, 287, 295, 295, 305, 305, 323, 323, 372, 372, 383, 383, 415, 415, 434, 434, 494, 494, 504, 504, 518, 518, 522, 522, 537, 537, 548, 548, 844, 844, 848, 848, 860, 860, 874, 874, 929, 929, 937, 937, 993, 993, 1005, 1005]}, "dispersion_cm-1": {"(ζ, 0, 0)": {"ζ = 0": [0, 0, 0, 101, 103, 113, 114, 124, 141, 147, 149, 156, 162, 163, 167, 171, 172, 172, 185, 187, 196, 201, 202, 203, 211, 218, 220, 228, 234, 238, 243, 247, 259, 259, 260, 262, 267, 270, 271, 275, 283, 286, 293, 295, 304, 312, 312, 365, 369, 379, 388, 392, 410, 422, 422, 435, 492, 494, 509, 514, 518, 532, 532, 533, 538, 540, 549, 559, 842, 844, 845, 854, 855, 863, 872, 880, 899, 916, 951, 967, 975, 975, 992, 1019], "ζ = 1/4*": [61, 65, 102, 103, 111, 115, 129, 132, 139, 141, 146, 156, 160, 162, 163, 165, 169, 175, 180, 183, 192, 193, 200, 204, 208, 219, 222, 230, 231, 237, 240, 245, 250, 256, 258, 264, 269, 272, 275, 279, 287, 289, 295, 301, 309, 317, 318, 346, 367, 375, 376, 386, 401, 402, 432, 446, 484, 498, 515, 518, 525, 530, 534, 535, 537, 548, 554, 556, 842, 842, 845, 851, 852, 869, 874, 892, 907, 908, 949, 966, 972, 975, 987, 1018], "ζ = 1/2": [73, 94, 95, 103, 116, 116, 124, 135, 135, 136, 145, 151, 155, 155, 168, 168, 169, 182, 183, 184, 184, 191, 194, 201, 208, 215, 233, 234, 239, 245, 251, 261, 262, 263, 264, 268, 272, 277, 278, 281, 282, 284, 295, 298, 303, 313, 315, 321, 359, 370, 374, 375, 390, 398, 444, 450, 479, 504, 512, 521, 527, 528, 530, 537, 551, 552, 552, 557, 841, 843, 845, 847, 848, 873, 878, 887, 913, 916, 951, 963, 971, 979, 980, 1016]}, "(0, ζ, 0)": {"ζ = 0": [0, 0, 0, 101, 103, 113, 114, 125, 141, 149, 156, 156, 157, 163, 167, 171, 172, 172, 185, 189, 195, 196, 201, 203, 210, 220, 225, 227, 228, 234, 243, 247, 249, 259, 261, 262, 262, 270, 275, 280, 283, 286, 293, 295, 304, 312, 317, 362, 365, 373, 391, 410, 418, 422, 422, 435, 491, 495, 509, 510, 518, 527, 532, 532, 538, 544, 549, 559, 842, 845, 850, 854, 855, 862, 872, 880, 899, 900, 916, 953, 975, 992, 992, 1059], "ζ = 1/4*": [48, 52, 96, 103, 105, 117, 118, 137, 138, 146, 151, 160, 161, 162, 162, 164, 173, 181, 185, 197, 198, 200, 206, 214, 216, 222, 225, 233, 234, 243, 244, 249, 251, 256, 257, 261, 262, 265, 269, 275, 277, 287, 296, 297, 306, 313, 317, 354, 375, 376, 393, 398, 404, 417, 426, 441, 490, 496, 509, 510, 514, 521, 527, 530, 535, 537, 549, 552, 844, 845, 852, 854, 855, 859, 876, 881, 900, 901, 915, 940, 982, 990, 1011, 1054], "ζ = 1/2": [89, 89, 97, 97, 104, 104, 136, 136, 152, 152, 157, 157, 159, 159, 165, 165, 184, 184, 190, 190, 201, 201, 211, 211, 223, 223, 227, 227, 239, 239, 254, 254, 256, 256, 263, 263, 268, 268, 277, 277, 284, 284, 298, 298, 303, 303, 328, 328, 372, 372, 393, 393, 407, 407, 436, 436, 491, 491, 505, 505, 516, 516, 526, 526, 532, 532, 547, 547, 845, 845, 854, 854, 856, 856, 880, 880, 900, 900, 923, 923, 989, 989, 1038, 1038]}, "(0, 0, ζ)": {"ζ = 0": [0, 0, 0, 101, 103, 113, 114, 124, 141, 147, 149, 156, 157, 163, 167, 172, 172, 185, 187, 188, 196, 201, 203, 207, 218, 220, 222, 228, 228, 234, 243, 247, 249, 259, 260, 262, 267, 271, 271, 275, 283, 286, 293, 295, 304, 312, 316, 365, 370, 379, 381, 392, 410, 422, 422, 436, 494, 499, 509, 514, 518, 528, 532, 532, 533, 543, 549, 559, 843, 844, 845, 854, 855, 872, 880, 880, 899, 916, 951, 960, 975, 975, 992, 1001], "ζ = 1/4*": [30, 36, 66, 81, 96, 123, 129, 132, 142, 146, 149, 157, 158, 162, 168, 171, 172, 182, 188, 188, 193, 195, 200, 204, 207, 212, 218, 224, 230, 242, 242, 244, 247, 253, 256, 261, 265, 268, 275, 282, 284, 286, 295, 301, 303, 314, 324, 362, 370, 380, 382, 391, 410, 420, 424, 433, 495, 498, 510, 515, 519, 526, 529, 534, 535, 535, 555, 560, 842, 843, 848, 853, 857, 869, 880, 880, 901, 913, 953, 959, 976, 976, 993, 999], "ζ = 1/2": [58, 58, 68, 68, 121, 121, 143, 143, 147, 147, 152, 152, 158, 158, 169, 169, 172, 172, 179, 179, 191, 191, 199, 199, 209, 209, 216, 216, 235, 235, 241, 241, 254, 254, 257, 257, 265, 265, 280, 280, 287, 287, 300, 300, 307, 307, 347, 347, 376, 376, 388, 388, 414, 414, 428, 428, 496, 496, 514, 514, 524, 524, 526, 526, 536, 536, 559, 559, 842, 842, 851, 851, 863, 863, 880, 880, 906, 906, 956, 956, 976, 976, 996, 996]}}, "density_of_states": {"bin_width_cm-1": 100, "percent_of_modes": [3, 23, 26, 10, 6, 12, 0, 0, 10, 8, 2]}, "mean_frequency_cm-1": 406, "mean_frequency_by_element_cm-1": {"Ca": 216, "Si": 596, "O": 454}, "debye_temperature_of_the_mean_frequency_K": 779, "widest_gap_cm-1": 281, "branch_groups": [{"branches": 56, "range_cm-1": [0, 452], "kinetic_energy_percent": {"O": 51, "Ca": 42}}, {"branches": 12, "range_cm-1": [479, 560], "kinetic_energy_percent": {"O": 74, "Si": 22}}, {"branches": 16, "range_cm-1": [841, 1059], "kinetic_energy_percent": {"O": 67, "Si": 33}}], "zero_point_energy_meV_per_atom": 75.5, "vibrational_free_energy_meV_per_atom": {"50 K": 75, "100 K": 74, "200 K": 66, "298 K": 51, "600 K": -30, "1000 K": -192}, "vibrational_entropy_J_per_K_mol_atoms": {"50 K": 0.8, "100 K": 4.0, "200 K": 11.6, "298 K": 18.2, "600 K": 32.5, "1000 K": 44.4}, "isochoric_heat_capacity_J_per_K_mol_atoms": {"50 K": 2.2, "100 K": 7.6, "200 K": 14.5, "298 K": 18.1, "600 K": 22.5, "1000 K": 24.0}, "isochoric_specific_heat_at_298_K_J_per_g_K": 0.735, "mean_on_site_force_constant_N_per_m": {"Ca": 129, "Si": 754, "O": 264}, "rms_displacement_along_one_axis_at_298_K_Å": {"Ca": 0.083, "Si": 0.065, "O": 0.091}, "rms_displacement_along_one_axis_at_0_K_Å": {"Ca": 0.048, "Si": 0.041, "O": 0.059}, "rms_displacement_by_axis_at_298_K_Å": {"Ca": {"a": 0.087, "b": 0.075, "c": 0.087}, "Si": {"a": 0.066, "b": 0.062, "c": 0.069}, "O": {"a": 0.091, "b": 0.089, "c": 0.096}}}, "measured": ["The measured heat capacity is 18.37 J/(K·mol of atoms), at 298 K (assessed by Robie and Hemingway, U.S. Geological Survey Bulletin 2131, 1995).", "The measured standard entropy is 18.23 J/(K·mol of atoms), at 298 K (assessed by Robie and Hemingway, U.S. Geological Survey Bulletin 2131, 1995).", "A measured heat capacity is at constant pressure, and so tends to lie above one at constant volume. It also includes any share of the spins and of the conduction electrons.", "A measured entropy includes any share of the spins and of the conduction electrons, and what expansion adds, which a value at a fixed volume leaves out.", "Measured: heat capacity 30.69 cal/(mol K) (larnite, 298 K).", "Measured: heat capacity 128.6 J/(mol K), or 18.37 J/(K·mol of atoms) (298.15 K, evaluated compilation).", "Measured: heat capacity 128.8 J/(mol K), or 18.4 J/(K·mol of atoms) (β (larnite), 298 K).", "Measured: standard entropy 127.6 J/(mol K) (298.15 K, evaluated compilation).", "Measured: standard entropy 127.74 J/(mol K) (beta).", "Measured: standard entropy 30.5 cal/(mol K) (β, 298 K)."], "ground_state": {"method": "r²SCAN", "program": "dft", "energy_above_hull_meV_per_atom": 14, "magnetic_order": "none"}, "notes_on_the_results": {"notes": ["The zone's boundary is listed only where a wave doubles the cell. The softest mode there has 45% of its kinetic energy on Ca, 40% on O and 15% on Si, and moves the atoms mostly along a. O moves furthest.", "The remaining notes are on the crystal's structure and ground state.", "The crystal lies 14 meV per atom above another structure of this formula, a measured one (COD 9014595) in space group Pnma."]}, "run_times": {"this_property": ["r²SCAN single point (28 atoms, 32 k-points): 19 s on 4 vCPUs (AMD EPYC).", "r²SCAN single point, 189 runs: from 5 s (28 atoms, 32 k-points) to 29 s (56 atoms, 16 k-points) on 16 vCPUs, summing to 58 min.", "r²SCAN DFPT permittivity and Born charges with their ground state (28 atoms, 30 k-points, further k-points of its own for the field's response): 10 s on 16 vCPUs (AMD EPYC).", "phonopy, phonon spectrum and thermal properties from given force constants (28 atoms): 10 s on 4 vCPUs (Intel Xeon).", "phonopy, phonon density of states from given force constants (28 atoms): 9 s on 4 vCPUs (Intel Xeon).", "phonopy, phonon dispersion from given force constants (28 atoms): 3 s on 4 vCPUs (Intel Xeon).", "Together these used 16 vCPU-hours."]}}